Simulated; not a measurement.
{"material": "amorphous SiO₂/largely crystalline HfO₂ with an oxide layer of 50% Ca and 50% Zr", "family": "dipole layers between amorphous silica and largely crystalline hafnia", "design": {"dopant": "Zr", "codopant": "Ca", "share": 50}, "added_cations_1e14_per_cm2": {"Ca": 3.63, "Zr": 3.63}, "method": "Learned potentials made this structure. NEP89 quenched the two films, and PET-MAD relaxed them, and then, with every mass set to 25 u, melted the middle of the stack at 5000 K, held it at 3200 K for 4.5 ps, cooled it to 1400 K in 9 ps and then to 100 K, and relaxed it. r²SCAN at 500 eV (PAW, Γ point, dipole correction) then relaxed it for up to 12 steps, towards 0.12 eV/Å. Atoms tagged 0 stayed where the potentials put them, and those tagged 2 moved as one body. The undoped stacks' and crystalline oxides' values were calculated beforehand in the DFT code, with the same PAW files. A threshold shift is the vacuum step of a blank, which is the same stack with a layer of HfO₂, less this stack's.", "check_against_measurements": "This method missed its check: for six elements, differences between mean shifts were 0.32 V off, where 0.25 was allowed and predicting no change gives 0.44. That supports a large change's direction, and not its size. The other quantities are unchecked. No measured shift was compared for Ca. No measured shift was compared for Zr.", "limits": "There is no silicon channel, gate metal or fixed charge, and the layer was put at the interface by hand. The potentials have no explicit long-range electrostatics. PET-MAD's energies favour large dipoles more than r²SCAN's do, so it probably exaggerates differences between layers. The slab's free faces can set its gap. The melt's height is fixed by an assumed volume for each oxide, which the added thickness mostly repeats.", "note": "This is one small glass. Its step scatters from glass to glass by 0.6 to 1.2 V, depending on the layer, so only the mean of many is a prediction. A state's shares are as the DFT code divides it among the atoms, and another division would give other shares.", "zero_of_the_shifts": "The blank only adds HfO₂ to HfO₂, which should shift nothing, yet its vacuum step lies 0.26 ± 0.05 V from that of the stack with no layer, for an unknown cause. So the zero of these shifts is unsure by about that much, and those from the blank were mostly more negative than the measured ones.", "threshold_shift_of_all_cells_V": {"mean": -0.482, "standard_error": 0.075, "cells": 127, "mean_from_the_stack_with_no_layer": -0.213}, "r2SCAN": {"vacuum_step_hafnia_less_silica_eV": -1.308, "slab_gap_eV": 3.841, "highest_filled_state_shares": {"Si": 0.01, "O": 0.95, "Hf": 0.02, "Zr": 0.01, "Ca": 0.0}, "lowest_empty_state_shares": {"Si": 0.0, "O": 0.49, "Hf": 0.51, "Zr": 0.0, "Ca": 0.0}, "threshold_shift_V": -0.386, "largest_force_left_eV_per_angstrom": 0.025, "dopants": {"Ca": {"effective_coordination_number": 5.6, "oxygen_bond_angstrom": 2.404, "share_of_its_oxygens_on_Si": 0.7, "share_of_its_oxygens_on_Hf": 0.25}, "Zr": {"effective_coordination_number": 5.12, "oxygen_bond_angstrom": 2.062, "share_of_its_oxygens_on_Si": 0.47, "share_of_its_oxygens_on_Hf": 0.42}}, "Si_O_Si_bridges": 41, "oxygens_on_one_Si": 14, "O_O_bonds": 0}, "structure_from_the_learned_potentials": {"cell_angstrom": [10.5, 10.5, 29.0], "elements": "Si O O O O O Si O O O O O Si Si O Si O O O Si O O O Si O Si Si Si O O Si Si O Si Si Si O O O Si Si O Si O O Si O O O O O Si O Si O O O O Si O Si O Si O O O O O O O O O O O O O O O Hf Hf O O O O O Hf Hf Hf Hf O O O O O O O Hf O Hf Hf O Hf O Hf Hf O O O O O Hf O O O O O O Hf O O O Hf O O Hf Hf O Hf O O Hf O Hf Hf O Hf O O O O O O Hf Hf Zr O O O Zr Ca Zr O O O O Zr Ca O Ca O O Ca O O", "tags": "11011111001111111000010010000111011000100000100000101010101000101110011111122212122121211121221121222221222111211212211212111112221221221112221111111111111111111111", "positions_angstrom": [[9.322, 3.091, 11.332], [3.933, 5.495, 13.459], [5.498, 1.942, 7.838], [5.202, 7.263, 11.716], [7.715, 3.203, 11.105], [3.579, 8.001, 9.829], [2.528, 6.856, 9.441], [3.895, 7.88, 15.189], [8.62, 5.064, 6.738], [3.021, 6.167, 8.044], [6.829, 1.071, 16.421], [9.947, 4.469, 10.744], [4.934, 8.397, 10.597], [5.259, 0.637, 16.171], [5.396, 4.586, 11.536], [7.866, 6.695, 13.441], [8.114, 6.028, 11.957], [2.45, 4.68, 5.835], [6.457, 4.384, 8.067], [3.416, 8.642, 6.299], [3.221, 0.674, 7.478], [8.366, 5.976, 9.276], [1.993, 8.897, 7.095], [6.089, 3.212, 7.016], [4.288, 1.92, 15.863], [8.752, 9.887, 7.36], [2.376, 6.126, 6.53], [6.188, 8.374, 7.85], [5.011, 3.895, 6.012], [3.641, 1.421, 9.878], [6.294, 3.224, 11.867], [4.31, 0.942, 11.294], [9.232, 0.253, 6.061], [9.161, 5.894, 10.723], [1.273, 6.549, 11.964], [0.744, 7.982, 7.622], [3.233, 3.182, 7.831], [9.786, 8.64, 7.533], [1.11, 7.581, 9.13], [7.53, 5.58, 7.854], [8.826, 3.444, 6.639], [0.48, 1.343, 7.678], [0.002, 1.269, 6.119], [3.533, 9.895, 5.269], [2.259, 5.895, 10.736], [3.462, 3.5, 6.231], [7.404, 2.807, 6.168], [4.726, 8.61, 7.232], [8.807, 0.345, 8.68], [3.287, 2.171, 5.325], [7.78, 0.853, 13.651], [3.953, 1.818, 8.38], [9.546, 3.042, 12.945], [2.821, 0.724, 5.872], [5.616, 1.878, 11.317], [9.991, 2.781, 5.712], [5.357, 10.172, 14.866], [9.069, 2.975, 8.181], [5.227, 5.884, 12.58], [6.768, 6.92, 7.432], [9.789, 1.638, 8.738], [0.836, 6.633, 6.691], [2.665, 1.966, 15.482], [7.237, 9.408, 7.186], [4.707, 9.836, 11.344], [10.018, 1.948, 10.342], [10.35, 6.91, 11.238], [3.229, 7.18, 5.618], [1.272, 0.677, 5.358], [1.23, 5.391, 13.123], [6.678, 0.518, 19.319], [6.1, 8.516, 9.473], [0.803, 5.345, 19.071], [2.597, 3.131, 14.38], [6.262, 5.481, 19.406], [10.067, 5.365, 23.682], [2.01, 5.371, 23.721], [7.578, 3.623, 21.913], [4.818, 0.059, 19.457], [0.862, 0.116, 23.302], [9.395, 9.654, 15.578], [10.105, 3.615, 21.725], [2.011, 8.864, 23.721], [3.279, 7.296, 17.822], [4.812, 5.377, 23.663], [0.104, 0.484, 19.65], [3.443, 8.87, 22.187], [10.196, 3.708, 19.619], [9.865, 7.097, 19.434], [3.408, 9.149, 20.037], [4.814, 1.876, 23.665], [8.681, 6.504, 17.72], [10.104, 7.117, 21.725], [4.853, 7.122, 21.704], [9.671, 2.108, 15.575], [5.775, 5.976, 16.778], [8.695, 5.373, 22.209], [0.38, 7.728, 17.733], [8.695, 1.873, 22.209], [0.863, 7.118, 23.304], [7.58, 7.125, 21.914], [6.103, 0.125, 23.297], [4.812, 8.874, 23.661], [2.027, 8.73, 18.587], [0.864, 3.616, 23.304], [2.324, 0.117, 21.903], [4.852, 3.62, 21.708], [2.014, 5.381, 16.101], [1.542, 2.376, 16.576], [3.889, 4.022, 17.763], [6.105, 3.624, 23.296], [8.951, 1.858, 20.097], [1.007, 2.2, 19.677], [7.252, 5.375, 23.726], [5.633, 8.413, 18.77], [2.327, 3.62, 21.906], [10.068, 8.873, 23.681], [5.243, 7.852, 16.753], [8.988, 3.525, 18.046], [2.014, 1.866, 23.721], [0.578, 8.866, 19.95], [6.105, 7.124, 23.293], [3.496, 5.242, 20.037], [2.076, 7.766, 12.68], [2.578, 5.443, 18.069], [7.399, 4.895, 17.6], [4.046, 1.867, 19.934], [3.444, 1.869, 22.189], [7.255, 1.876, 23.731], [7.577, 0.126, 21.915], [4.804, 3.756, 19.508], [7.252, 8.876, 23.727], [3.443, 5.372, 22.189], [9.53, 7.679, 16.112], [2.324, 7.12, 21.902], [8.695, 8.875, 22.208], [8.307, 8.296, 19.987], [7.113, 8.347, 16.177], [6.44, 3.185, 18.442], [4.851, 0.123, 21.708], [10.072, 1.867, 23.678], [10.103, 0.113, 21.722], [6.47, 7.273, 20.043], [7.802, 1.689, 18.253], [7.449, 9.717, 14.67], [9.495, 0.523, 17.965], [3.294, 1.236, 12.458], [4.574, 10.303, 17.395], [0.29, 0.645, 16.312], [3.312, 9.7, 13.642], [2.349, 6.728, 14.62], [7.712, 8.3, 13.318], [1.481, 10.494, 17.999], [8.888, 6.344, 14.651], [8.921, 5.384, 20.165], [8.09, 2.587, 14.42], [2.814, 3.721, 12.332], [6.377, 6.045, 13.724], [5.059, 4.248, 15.337], [7.336, 3.906, 15.872], [6.331, 3.239, 13.475], [0.561, 3.958, 15.014], [0.759, 7.721, 15.161], [2.094, 0.462, 15.101]]}, "structure_after_r2SCAN": {"cell_angstrom": [10.5, 10.5, 29.0], "elements": "Si O O O O O Si O O O O O Si Si O Si O O O Si O O O Si O Si Si Si O O Si Si O Si Si Si O O O Si Si O Si O O Si O O O O O Si O Si O O O O Si O Si O Si O O O O O O O O O O O O O O O Hf Hf O O O O O Hf Hf Hf Hf O O O O O O O Hf O Hf Hf O Hf O Hf Hf O O O O O Hf O O O O O O Hf O O O Hf O O Hf Hf O Hf O O Hf O Hf Hf O Hf O O O O O O Hf Hf Zr O O O Zr Ca Zr O O O O Zr Ca O Ca O O Ca O O", "tags": "11011111001111111000010010000111011000100000100000101010101000101110011111122212122121211121221121222221222111211212211212111112221221221112221111111111111111111111", "positions_angstrom": [[9.346, 3.05, 11.257], [3.895, 5.31, 13.295], [5.498, 1.942, 7.838], [5.179, 7.159, 11.646], [7.756, 3.14, 10.942], [3.56, 7.983, 9.811], [2.508, 6.842, 9.425], [3.893, 7.69, 15.02], [8.62, 5.064, 6.738], [3.021, 6.167, 8.044], [6.813, 0.832, 16.178], [9.996, 4.409, 10.651], [4.931, 8.326, 10.562], [5.242, 0.398, 15.919], [5.406, 4.485, 11.365], [7.843, 6.478, 13.333], [8.103, 5.798, 11.872], [2.45, 4.68, 5.835], [6.457, 4.384, 8.067], [3.416, 8.642, 6.299], [3.221, 0.674, 7.478], [8.384, 5.966, 9.238], [1.993, 8.897, 7.095], [6.089, 3.212, 7.016], [4.263, 1.678, 15.617], [8.752, 9.887, 7.36], [2.376, 6.126, 6.53], [6.188, 8.374, 7.85], [5.011, 3.895, 6.012], [3.616, 1.41, 9.872], [6.325, 3.136, 11.688], [4.364, 0.88, 11.235], [9.232, 0.253, 6.061], [9.174, 5.814, 10.662], [1.242, 6.446, 11.891], [0.744, 7.982, 7.622], [3.233, 3.182, 7.831], [9.786, 8.64, 7.533], [1.099, 7.585, 9.13], [7.53, 5.58, 7.854], [8.826, 3.444, 6.639], [0.48, 1.343, 7.678], [0.002, 1.269, 6.119], [3.533, 9.895, 5.269], [2.223, 5.818, 10.656], [3.462, 3.5, 6.231], [7.404, 2.807, 6.168], [4.726, 8.61, 7.232], [8.807, 0.345, 8.68], [3.287, 2.171, 5.325], [7.739, 0.678, 13.417], [3.953, 1.818, 8.38], [9.525, 2.976, 12.865], [2.821, 0.724, 5.872], [5.702, 1.759, 11.135], [9.991, 2.781, 5.712], [5.362, 9.944, 14.614], [9.069, 2.975, 8.181], [5.195, 5.741, 12.451], [6.768, 6.92, 7.432], [9.789, 1.638, 8.738], [0.836, 6.633, 6.691], [2.633, 1.757, 15.262], [7.237, 9.408, 7.186], [4.711, 9.762, 11.302], [10.085, 1.903, 10.324], [10.314, 6.853, 11.21], [3.229, 7.18, 5.618], [1.272, 0.677, 5.358], [1.198, 5.257, 13.007], [6.667, 0.22, 19.062], [6.11, 8.483, 9.467], [0.791, 5.07, 18.851], [2.53, 2.964, 14.213], [6.222, 5.195, 19.199], [10.051, 5.053, 23.438], [1.994, 5.059, 23.477], [7.562, 3.311, 21.669], [4.806, -0.236, 19.213], [0.846, -0.196, 23.058], [9.386, 9.44, 15.349], [10.088, 3.303, 21.48], [1.995, 8.553, 23.477], [3.256, 7.014, 17.596], [4.795, 5.065, 23.419], [0.093, 0.192, 19.42], [3.426, 8.558, 21.942], [10.192, 3.418, 19.381], [9.853, 6.805, 19.216], [3.394, 8.855, 19.794], [4.797, 1.564, 23.42], [8.636, 6.253, 17.53], [10.088, 6.805, 21.481], [4.837, 6.81, 21.46], [9.638, 1.86, 15.386], [5.788, 5.751, 16.585], [8.679, 5.061, 21.965], [0.322, 7.49, 17.526], [8.678, 1.561, 21.965], [0.846, 6.806, 23.059], [7.564, 6.813, 21.669], [6.087, -0.187, 23.052], [4.796, 8.562, 23.416], [2.002, 8.447, 18.357], [0.847, 3.305, 23.06], [2.308, -0.195, 21.659], [4.836, 3.308, 21.464], [1.998, 5.135, 15.92], [1.523, 2.132, 16.388], [3.914, 3.758, 17.513], [6.088, 3.312, 23.052], [8.936, 1.567, 19.853], [0.997, 1.899, 19.45], [7.236, 5.063, 23.482], [5.62, 8.134, 18.56], [2.31, 3.308, 21.662], [10.051, 8.561, 23.437], [5.267, 7.62, 16.542], [8.993, 3.253, 17.806], [1.998, 1.554, 23.477], [0.585, 8.57, 19.744], [6.088, 6.813, 23.049], [3.482, 4.933, 19.805], [2.08, 7.638, 12.591], [2.584, 5.161, 17.869], [7.389, 4.626, 17.437], [4.027, 1.562, 19.687], [3.427, 1.558, 21.945], [7.238, 1.564, 23.487], [7.56, -0.186, 21.67], [4.786, 3.439, 19.27], [7.236, 8.564, 23.483], [3.426, 5.06, 21.945], [9.466, 7.465, 15.938], [2.307, 6.808, 21.658], [8.678, 8.564, 21.963], [8.296, 8.008, 19.773], [7.128, 8.142, 15.959], [6.453, 2.899, 18.27], [4.835, -0.189, 21.464], [10.056, 1.555, 23.433], [10.086, -0.199, 21.478], [6.444, 6.98, 19.825], [7.796, 1.401, 18.023], [7.472, 9.538, 14.447], [9.488, 0.238, 17.737], [3.387, 1.177, 12.423], [4.581, 10.048, 17.145], [0.283, 0.4, 16.089], [3.32, 9.51, 13.447], [2.328, 6.541, 14.512], [7.769, 8.082, 13.153], [1.475, 10.21, 17.769], [8.842, 6.074, 14.539], [8.896, 5.072, 19.918], [8.048, 2.381, 14.276], [2.762, 3.581, 12.172], [6.331, 5.893, 13.607], [5.018, 4.037, 15.173], [7.261, 3.633, 15.72], [6.344, 3.118, 13.29], [0.494, 3.77, 14.855], [0.703, 7.487, 14.993], [2.058, 0.259, 14.862]]}, "run_times": ["melt and quench of 2 cells with the learned potential PET-MAD, 64 runs (164 atoms): 1,963 to 5,732 s each on 4 vCPUs (AMD EPYC, Intel Xeon).", "r²SCAN relaxation, 127 runs (164 atoms): 104 to 916 s each on 16 vCPUs (AMD EPYC, Intel Xeon).", "HSE06 single point, 4 runs (164 atoms): 477 to 692 s each on 16 vCPUs (AMD EPYC, Intel Xeon)."]}